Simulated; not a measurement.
{"material": "Cr(110) on Bi₂O₃(010) (bismite structure)", "family": "metal films on ceramics with which they would react", "design": {"metal": "Cr(110)", "substrate": "Bi2O3(010)"}, "interface": "Cr(110) on Bi₂O₃(010) (bismite structure)", "metal_structure": "bcc", "model": "A clean film on a clean face, at 0 K. It is strained to a common cell with at least six of its atoms to a layer, and never to a smaller one or a multiple of that, even where the two lattices match, so it usually meets the face at many different sites. The work of adhesion is the work to part them, or twice the metal's surface energy if that is less. The contact angle follows from it by the Young–Dupré equation.", "method": "r²SCAN+rVV10 with PAW at 450 eV, in our DFT code. The learned potential PET-MAD searched for the face's reconstruction and the film's placing, and DFT relaxed the lowest that it found, with the ceramic's lower half held and the film's outer layers rigid. There is no dipole correction. Each material's crystal and surface energy, and an insulator's band edges, were calculated once beforehand, and aren't among this design's timed runs.", "check_against_measurements": {"summary": "This method failed its check. On 45 pairs that would react, changes in the work of adhesion were 1.3 J/m² from those of liquid drops, mostly read at second hand, where 0.45 was allowed and predicting none gives 0.94. Under half of the large changes had the right sign. The drops' works were divided by 0.78, for temperature. A real drop lies on the products of its reaction, while this film lies on the unreacted crystal. The angle was not scored, and the height and any barrier are unchecked.", "properties": {}}, "known_limit": "The work to part is the strained film's, while the metal's surface energy is the unstrained one. The contact angle, the cap on the work of adhesion and any interface energy therefore mix the two, and may be biased where the strain changes the film's area by over 5%, as it does in this cell. The size of that bias wasn't calculated.", "warnings": ["This method makes chromium far too magnetic, with 2.4 to 2.8 μB inside test films and a lattice constant of 2.945 Å in our DFT code, and 2.7 μB and 2.950 Å for the crystal in VASP, against a measured 0.62 μB and 2.884 Å (as quoted by Harris-Lee et al. 2021, arXiv:2103.02532). Held nonmagnetic, in cells of other strains, its surface energy was a quarter higher, and its work to part about 0.1 J/m² higher on three oxides and 1.0 higher on one nitride. So its values needn't be real chromium's.", "The pair was screened for reactions by a potential with no spin, which can miss this metal's.", "There is no spin–orbit coupling, which weakens the bonds of metallic bismuth, and lowers the conduction edge of a compound of lead or bismuth."], "caution": "Some of these results are doubtful; see the notes after them.", "work_of_adhesion_J_per_m2": 1.56, "work_to_part_J_per_m2": 1.56, "work_to_part_before_sides_relax_J_per_m2": 3.81, "work_to_part_by_PET_MAD_J_per_m2": 1.51, "given_back_as_sides_relax_J_per_m2": {"film": 0.09, "ceramic": 2.16}, "contact_angle_degrees": 120, "metal_surface_energy_J_per_m2": 3.13, "ceramic_surface_energy_mean_of_both_faces_J_per_m2": 0.48, "first_layer_above_highest_ceramic_atom_angstrom": 1.13, "first_layer_to_nearest_ceramic_atom": {"Cr–O": {"least_angstrom": 1.88, "mean_angstrom": 2.75, "film_atoms": 18, "film_atoms_near_the_least": 9, "near_means_within_angstrom": 0.35}, "Cr–Bi": {"least_angstrom": 2.56, "mean_angstrom": 3.29, "film_atoms": 18, "film_atoms_near_the_least": 4, "near_means_within_angstrom": 0.35}}, "in_the_top_angstrom_of_a_cell_of_the_bare_face": "1 O and 1 Bi", "area_angstrom2": 120.7, "film_principal_strains": [0.0639, 0.0279], "angle_as_laid_between_film_shortest_in_plane_bond_and_face_shortest_repeat_degrees": 25.2, "k_mesh": [4, 2, 1], "electron_barrier_with_HSE06_edges_eV": 1.04, "ceramic_HSE06_gap_on_its_mesh_eV": 3.32, "barrier_range_over_the_middle_atoms_eV": 0.55, "barrier_definition": "The bulk's HSE06 conduction edge, lined up on the electrostatic potential at the slab's middle atoms, less the slab's r²SCAN+rVV10 Fermi level. The range is the span of those atoms' line-ups. That span is between single sites of a thin, relaxed slab, and isn't the mean's error. In 173 test designs the innermost atoms alone moved the mean by at most about 0.25 eV.", "bulk_HSE06_and_r2SCAN_edges_seconds_on_16_CPUs": 382, "crystals": ["Bi₂O₃ is indexed in P21/c, with a = 5.855 Å, b = 8.078 Å, c = 7.450 Å, β = 112.7°, as DFT relaxed it. It started from the Crystallography Open Database's entry 1526458, which PET-MAD relaxed first."], "structure_relaxed_by_PET_MAD": {"cell_angstrom": [[-5.191, -5.402, 0.0], [11.969, -10.803, 0.0], [0.0, 0.0, 34.315]], "elements": ["O", "O", "O", "Bi", "Bi", "Bi", "O", "O", "O", "Bi", "Bi", "Bi", "O", "O", "O", "O", "O", "O", "Bi", "Bi", "Bi", "O", "O", "O", "Bi", "Bi", "Bi", "O", "O", "O", "O", "O", "O", "Bi", "Bi", "Bi", "O", "O", "O", "Bi", "Bi", "Bi", "O", "O", "O", "O", "O", "O", "Bi", "Bi", "Bi", "O", "O", "O", "Bi", "Bi", "Bi", "O", "O", "O", "O", "O", "O", "Bi", "Bi", "Bi", "O", "O", "O", "Bi", "Bi", "Bi", "O", "O", "O", "O", "O", "O", "Bi", "Bi", "Bi", "O", "O", "O", "Bi", "Bi", "Bi", "O", "O", "O", "O", "O", "O", "Bi", "Bi", "Bi", "O", "O", "O", "Bi", "Bi", "Bi", "O", "O", "O", "O", "O", "O", "Bi", "Bi", "Bi", "O", "O", "O", "Bi", "Bi", "Bi", "O", "O", "O", "Cr", "Cr", "Cr", "Cr", "Cr", "Cr", "Cr", "Cr", "Cr", "Cr", "Cr", "Cr", "Cr", "Cr", "Cr", "Cr", "Cr", "Cr", "Cr", "Cr", "Cr", "Cr", "Cr", "Cr", "Cr", "Cr", "Cr", "Cr", "Cr", "Cr", "Cr", "Cr", "Cr", "Cr", "Cr", "Cr", "Cr", "Cr", "Cr", "Cr", "Cr", "Cr", "Cr", "Cr", "Cr", "Cr", "Cr", "Cr", "Cr", "Cr", "Cr", "Cr", "Cr", "Cr", "Cr", "Cr", "Cr", "Cr", "Cr", "Cr", "Cr", "Cr", "Cr", "Cr", "Cr", "Cr", "Cr", "Cr", "Cr", "Cr", "Cr", "Cr"], "positions_angstrom": [[1.308, -6.751, 5.5], [-0.952, -1.35, 5.5], [3.567, -12.153, 5.5], [-0.309, -5.429, 5.571], [9.401, -10.831, 5.571], [1.95, -10.831, 5.571], [3.011, -9.305, 6.56], [0.752, -3.904, 6.56], [5.27, -14.707, 6.56], [2.968, -2.929, 6.684], [7.487, -13.732, 6.684], [5.228, -8.331, 6.684], [0.204, -9.437, 6.834], [-2.055, -4.035, 6.834], [7.655, -9.437, 6.834], [-0.876, -6.538, 7.316], [8.833, -11.94, 7.316], [6.574, -6.538, 7.316], [1.696, -7.738, 7.325], [-0.563, -2.336, 7.325], [3.955, -13.139, 7.325], [-3.58, -6.848, 7.411], [6.13, -12.25, 7.411], [3.871, -6.848, 7.411], [4.972, -5.247, 8.508], [-2.478, -5.247, 8.508], [7.232, -10.649, 8.508], [3.145, -3.868, 8.543], [7.664, -14.671, 8.543], [5.405, -9.269, 8.543], [1.72, -9.353, 9.518], [-0.54, -3.952, 9.518], [9.17, -9.353, 9.518], [3.436, -10.694, 9.622], [1.177, -5.293, 9.622], [10.886, -10.694, 9.622], [0.059, -6.836, 10.712], [9.769, -12.238, 10.712], [7.51, -6.836, 10.712], [-2.124, -7.865, 10.757], [7.586, -13.267, 10.757], [5.326, -7.865, 10.757], [0.598, -1.268, 10.879], [5.117, -12.071, 10.879], [2.857, -6.67, 10.879], [3.924, -9.563, 11.366], [1.664, -4.162, 11.366], [6.183, -14.965, 11.366], [1.404, -8.346, 11.454], [-0.855, -2.944, 11.454], [8.855, -8.346, 11.454], [-0.764, -9.376, 11.466], [-3.024, -3.975, 11.466], [6.686, -9.376, 11.466], [-4.128, -5.523, 12.61], [5.581, -10.924, 12.61], [3.322, -5.523, 12.61], [-2.39, -6.896, 12.72], [7.32, -12.298, 12.72], [5.06, -6.896, 12.72], [1.262, -6.876, 13.628], [-0.996, -1.471, 13.625], [3.522, -12.284, 13.626], [-0.42, -5.5, 13.69], [9.276, -10.874, 13.706], [1.835, -10.902, 13.674], [2.965, -9.353, 14.771], [0.692, -3.954, 14.824], [5.225, -14.743, 14.816], [2.84, -2.845, 14.846], [7.348, -13.621, 14.817], [5.109, -8.249, 14.848], [0.097, -9.483, 14.992], [-2.17, -4.069, 14.989], [7.584, -9.48, 15.007], [-0.967, -6.538, 15.493], [8.779, -11.959, 15.479], [6.502, -6.548, 15.474], [1.636, -7.876, 15.542], [-0.662, -2.439, 15.529], [3.894, -13.229, 15.551], [1.428, -1.339, 15.469], [5.962, -12.117, 15.448], [3.704, -6.78, 15.504], [4.941, -5.256, 16.718], [-2.61, -5.24, 16.684], [7.152, -10.623, 16.734], [3.122, -3.602, 16.961], [7.615, -14.418, 16.949], [5.455, -8.996, 16.976], [1.564, -9.503, 17.675], [-0.712, -4.139, 17.74], [9.038, -9.526, 17.773], [3.511, -10.879, 17.806], [1.05, -5.453, 17.713], [10.824, -10.83, 17.744], [0.012, -7.101, 18.671], [9.7, -12.472, 18.639], [2.283, -12.36, 18.807], [-1.997, -7.966, 18.833], [7.564, -13.328, 18.824], [5.382, -8.006, 18.925], [0.414, -1.362, 18.949], [5.012, -12.287, 18.689], [2.669, -6.779, 19.016], [3.706, -9.508, 19.415], [1.441, -4.248, 19.449], [6.094, -15.035, 19.485], [1.573, -8.603, 19.62], [-0.888, -3.071, 19.632], [8.948, -8.373, 19.642], [-0.913, -9.66, 19.517], [-3.11, -4.085, 19.58], [6.723, -9.507, 19.503], [-4.337, -5.437, 20.727], [6.098, -10.924, 21.106], [2.88, -5.4, 20.684], [-0.874, -8.143, 21.992], [9.046, -12.676, 21.978], [5.89, -7.523, 21.952], [9.569, -18.796, 23.064], [9.188, -21.985, 23.152], [13.681, -22.488, 23.002], [8.972, -24.894, 23.109], [13.366, -25.208, 23.01], [17.569, -26.039, 23.104], [12.759, -28.718, 23.181], [17.32, -29.068, 23.063], [4.982, -21.242, 23.14], [7.675, -17.165, 23.108], [7.211, -20.084, 23.105], [11.8, -20.401, 23.043], [6.892, -23.08, 23.015], [11.167, -23.642, 23.06], [15.715, -24.346, 23.095], [10.681, -26.624, 23.044], [15.229, -27.321, 22.985], [14.764, -30.067, 23.004], [7.465, -18.592, 24.876], [7.066, -21.544, 24.858], [11.46, -22.15, 24.831], [6.682, -24.558, 24.856], [11.082, -25.149, 24.822], [15.424, -25.794, 24.846], [10.639, -28.12, 24.828], [15.029, -28.74, 24.856], [14.638, -31.749, 24.858], [4.689, -22.75, 24.832], [9.474, -20.326, 24.846], [8.648, -26.373, 24.858], [9.04, -23.376, 24.888], [13.471, -23.89, 24.865], [12.64, -30.057, 24.872], [13.056, -26.92, 24.863], [17.422, -27.58, 24.832], [5.044, -19.755, 24.827], [9.656, -18.86, 26.733], [9.255, -21.861, 26.733], [13.645, -22.462, 26.733], [8.855, -24.862, 26.733], [13.245, -25.462, 26.733], [17.635, -26.063, 26.733], [12.845, -28.463, 26.733], [17.235, -29.064, 26.733], [4.865, -21.261, 26.733], [7.661, -17.06, 26.733], [7.26, -20.061, 26.733], [11.651, -20.661, 26.733], [6.86, -23.062, 26.733], [11.25, -23.662, 26.733], [15.64, -24.262, 26.733], [10.85, -26.663, 26.733], [15.24, -27.263, 26.733], [14.84, -30.264, 26.733], [7.461, -18.56, 28.815], [7.06, -21.561, 28.815], [11.45, -22.161, 28.815], [6.66, -24.562, 28.815], [11.05, -25.162, 28.815], [15.44, -25.762, 28.815], [10.65, -28.163, 28.815], [15.04, -28.763, 28.815], [14.639, -31.764, 28.815], [4.665, -22.762, 28.815], [9.456, -20.361, 28.815], [8.655, -26.363, 28.815], [9.055, -23.362, 28.815], [13.445, -23.962, 28.815], [12.644, -29.964, 28.815], [13.045, -26.963, 28.815], [17.435, -27.563, 28.815], [5.065, -19.761, 28.815]]}, "structure_relaxed_by_DFT": {"cell_angstrom": [[-5.191, -5.402, 0.0], [11.969, -10.803, 0.0], [0.0, 0.0, 34.315]], "elements": ["O", "O", "O", "Bi", "Bi", "Bi", "O", "O", "O", "Bi", "Bi", "Bi", "O", "O", "O", "O", "O", "O", "Bi", "Bi", "Bi", "O", "O", "O", "Bi", "Bi", "Bi", "O", "O", "O", "O", "O", "O", "Bi", "Bi", "Bi", "O", "O", "O", "Bi", "Bi", "Bi", "O", "O", "O", "O", "O", "O", "Bi", "Bi", "Bi", "O", "O", "O", "Bi", "Bi", "Bi", "O", "O", "O", "O", "O", "O", "Bi", "Bi", "Bi", "O", "O", "O", "Bi", "Bi", "Bi", "O", "O", "O", "O", "O", "O", "Bi", "Bi", "Bi", "O", "O", "O", "Bi", "Bi", "Bi", "O", "O", "O", "O", "O", "O", "Bi", "Bi", "Bi", "O", "O", "O", "Bi", "Bi", "Bi", "O", "O", "O", "O", "O", "O", "Bi", "Bi", "Bi", "O", "O", "O", "Bi", "Bi", "Bi", "O", "O", "O", "Cr", "Cr", "Cr", "Cr", "Cr", "Cr", "Cr", "Cr", "Cr", "Cr", "Cr", "Cr", "Cr", "Cr", "Cr", "Cr", "Cr", "Cr", "Cr", "Cr", "Cr", "Cr", "Cr", "Cr", "Cr", "Cr", "Cr", "Cr", "Cr", "Cr", "Cr", "Cr", "Cr", "Cr", "Cr", "Cr", "Cr", "Cr", "Cr", "Cr", "Cr", "Cr", "Cr", "Cr", "Cr", "Cr", "Cr", "Cr", "Cr", "Cr", "Cr", "Cr", "Cr", "Cr", "Cr", "Cr", "Cr", "Cr", "Cr", "Cr", "Cr", "Cr", "Cr", "Cr", "Cr", "Cr", "Cr", "Cr", "Cr", "Cr", "Cr", "Cr"], "positions_angstrom": [[1.308, -6.751, 5.5], [-0.952, -1.35, 5.5], [3.567, -12.153, 5.5], [-0.309, -5.429, 5.571], [9.401, -10.831, 5.571], [1.95, -10.831, 5.571], [3.011, -9.305, 6.56], [0.752, -3.904, 6.56], [5.27, -14.707, 6.56], [2.968, -2.929, 6.684], [7.487, -13.732, 6.684], [5.228, -8.331, 6.684], [0.204, -9.437, 6.834], [-2.055, -4.035, 6.834], [7.655, -9.437, 6.834], [-0.876, -6.538, 7.316], [8.833, -11.94, 7.316], [6.574, -6.538, 7.316], [1.696, -7.738, 7.325], [-0.563, -2.336, 7.325], [3.955, -13.139, 7.325], [-3.58, -6.848, 7.411], [6.13, -12.25, 7.411], [3.871, -6.848, 7.411], [4.972, -5.247, 8.508], [-2.478, -5.247, 8.508], [7.232, -10.649, 8.508], [3.145, -3.868, 8.543], [7.664, -14.671, 8.543], [5.405, -9.269, 8.543], [1.72, -9.353, 9.518], [-0.54, -3.952, 9.518], [9.17, -9.353, 9.518], [3.436, -10.694, 9.622], [1.177, -5.293, 9.622], [10.886, -10.694, 9.622], [0.059, -6.836, 10.712], [9.769, -12.238, 10.712], [7.51, -6.836, 10.712], [-2.124, -7.865, 10.757], [7.586, -13.267, 10.757], [5.326, -7.865, 10.757], [0.598, -1.268, 10.879], [5.117, -12.071, 10.879], [2.857, -6.67, 10.879], [3.924, -9.563, 11.366], [1.664, -4.162, 11.366], [6.183, -14.965, 11.366], [1.404, -8.346, 11.454], [-0.855, -2.944, 11.454], [8.855, -8.346, 11.454], [-0.764, -9.376, 11.466], [-3.024, -3.975, 11.466], [6.686, -9.376, 11.466], [-4.128, -5.523, 12.61], [5.581, -10.924, 12.61], [3.322, -5.523, 12.61], [-2.39, -6.896, 12.72], [7.32, -12.298, 12.72], [5.06, -6.896, 12.72], [1.276, -6.904, 13.555], [-0.986, -1.501, 13.565], [3.54, -12.298, 13.567], [-0.405, -5.514, 13.631], [9.288, -10.889, 13.672], [1.845, -10.914, 13.634], [2.964, -9.373, 14.74], [0.71, -3.995, 14.787], [5.236, -14.766, 14.776], [2.864, -2.859, 14.791], [7.371, -13.635, 14.742], [5.124, -8.246, 14.825], [0.115, -9.517, 14.917], [-2.131, -4.125, 14.897], [7.6, -9.505, 14.93], [-0.924, -6.574, 15.409], [8.8, -11.989, 15.426], [6.525, -6.561, 15.418], [1.626, -7.896, 15.495], [-0.658, -2.489, 15.48], [3.908, -13.251, 15.516], [1.445, -1.364, 15.381], [5.984, -12.146, 15.371], [3.707, -6.777, 15.425], [4.924, -5.257, 16.678], [-2.593, -5.275, 16.624], [7.13, -10.599, 16.694], [3.171, -3.584, 16.878], [7.681, -14.508, 16.792], [5.474, -8.963, 16.917], [1.542, -9.464, 17.548], [-0.7, -4.11, 17.592], [9.03, -9.506, 17.597], [3.484, -10.801, 17.648], [1.051, -5.424, 17.579], [10.839, -10.824, 17.602], [0.013, -7.063, 18.568], [9.716, -12.427, 18.533], [2.279, -12.305, 18.65], [-1.978, -7.974, 18.792], [7.612, -13.368, 18.661], [5.389, -7.982, 18.957], [0.432, -1.344, 18.775], [4.994, -12.27, 18.427], [2.663, -6.772, 18.867], [3.714, -9.507, 19.304], [1.449, -4.236, 19.3], [6.086, -15.021, 19.314], [1.54, -8.575, 19.508], [-0.878, -3.034, 19.51], [8.953, -8.334, 19.444], [-0.9, -9.706, 19.345], [-3.076, -4.12, 19.373], [6.766, -9.496, 19.328], [-4.307, -5.445, 20.598], [6.219, -11.154, 20.717], [2.864, -5.419, 20.549], [-0.86, -8.2, 21.764], [9.15, -12.723, 21.743], [5.901, -7.653, 21.662], [9.617, -18.871, 22.925], [9.31, -21.932, 23.069], [13.7, -22.6, 22.763], [8.977, -24.898, 22.92], [13.313, -25.39, 22.782], [17.716, -26.086, 22.894], [12.856, -28.534, 23.092], [17.394, -29.118, 22.908], [4.902, -21.302, 22.916], [7.714, -17.137, 23.031], [7.335, -20.125, 22.888], [11.737, -20.552, 22.819], [6.951, -23.163, 22.813], [11.222, -23.672, 22.884], [15.743, -24.332, 22.905], [10.9, -26.704, 22.845], [15.248, -27.406, 22.772], [14.89, -30.186, 22.813], [7.51, -18.612, 24.97], [7.105, -21.61, 24.948], [11.517, -22.191, 24.933], [6.714, -24.593, 24.968], [11.112, -25.185, 24.933], [15.479, -25.816, 24.92], [10.674, -28.187, 24.95], [15.096, -28.798, 24.977], [14.694, -31.788, 24.971], [4.718, -22.804, 24.956], [9.51, -20.382, 24.968], [8.705, -26.416, 24.917], [9.102, -23.4, 24.976], [13.498, -23.988, 24.952], [12.704, -30.033, 24.98], [13.107, -26.963, 24.964], [17.476, -27.611, 24.937], [5.122, -19.791, 24.935], [9.706, -18.896, 27.011], [9.305, -21.896, 27.011], [13.695, -22.497, 27.011], [8.905, -24.897, 27.011], [13.295, -25.498, 27.011], [17.685, -26.098, 27.011], [12.894, -28.498, 27.011], [17.284, -29.099, 27.011], [4.915, -21.296, 27.011], [7.711, -17.095, 27.011], [7.31, -20.096, 27.011], [11.7, -20.696, 27.011], [6.91, -23.097, 27.011], [11.3, -23.697, 27.011], [15.69, -24.297, 27.011], [10.9, -26.698, 27.011], [15.29, -27.298, 27.011], [14.889, -30.299, 27.011], [7.51, -18.595, 29.093], [7.11, -21.596, 29.093], [11.5, -22.196, 29.093], [6.71, -24.597, 29.093], [11.1, -25.197, 29.093], [15.49, -25.798, 29.093], [10.699, -28.198, 29.093], [15.09, -28.798, 29.093], [14.689, -31.799, 29.093], [4.715, -22.797, 29.094], [9.505, -20.396, 29.094], [8.704, -26.398, 29.094], [9.105, -23.397, 29.094], [13.495, -23.997, 29.094], [12.694, -29.999, 29.094], [13.095, -26.998, 29.094], [17.485, -27.598, 29.094], [5.115, -19.796, 29.094]]}, "notes_on_the_results": {"warnings": ["This interface has reacted: the film has pulled 3 O out of place, breaking each one's shortest bond to the ceramic. So these works are not those of an intact interface.", "The ceramic's top, from which the height is taken, is at its highest O, and 1.00 Å above the bare face's. Of the atoms in its outer 1 Å, 3 of 3 O have risen by 0.90 to 1.00 Å and 2 of 3 Bi have sunk by 0.10 to 0.15 Å. The rest have kept their heights within 0.1 Å.", "Relaxed from where they part, the two sides would give 1.82 J/m². The work to part is less, since a side lies lower when it's relaxed as it was first made.", "The ceramic itself would cleave for less than the work of adhesion, at 0.96 J/m².", "In every placing that PET-MAD tried, some atom left its layer, so this interface is not abrupt.", "By PET-MAD's energies of known phases, these two would react, by 0.32 eV an atom. This is their contact before any new phase has grown."]}, "run_times": ["search of a film's placings with PET-MAD (192 atoms): 347 s on 16 vCPUs (AMD EPYC).", "r²SCAN+rVV10 relaxation of a slab in our DFT code (192 atoms): 1,852 s on 60 vCPUs (Intel Xeon).", "r²SCAN+rVV10 relaxation of a slab in our DFT code, 5 runs (72 to 120 atoms): 324 to 4,905 s each on 16 vCPUs (Intel Xeon).", "r²SCAN+rVV10 levels of a slab in our DFT code (192 atoms): 401 s on 60 vCPUs (Intel Xeon)."]}